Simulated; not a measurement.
{"material": "amorphous SiO₂/largely crystalline HfO₂ with an oxide layer of 75% Sn and 25% La", "family": "dipole layers between amorphous silica and largely crystalline hafnia", "design": {"dopant": "Sn", "codopant": "La", "share": 25}, "added_cations_1e14_per_cm2": {"La": 1.81, "Sn": 5.44}, "method": "Learned potentials made this structure. NEP89 quenched the two films, and PET-MAD relaxed them, and then, with every mass set to 25 u, melted the middle of the stack at 5000 K, held it at 3200 K for 4.5 ps, cooled it to 1400 K in 9 ps and then to 100 K, and relaxed it. r²SCAN at 500 eV (PAW, Γ point, dipole correction) then relaxed it for up to 12 steps, towards 0.12 eV/Å. Atoms tagged 0 stayed where the potentials put them, and those tagged 2 moved as one body. The undoped stacks' and crystalline oxides' values were calculated beforehand in the DFT code, with the same PAW files. A threshold shift is the vacuum step of a blank, which is the same stack with a layer of HfO₂, less this stack's.", "check_against_measurements": "This method missed its check: for six elements, differences between mean shifts were 0.32 V off, where 0.25 was allowed and predicting no change gives 0.44. That supports a large change's direction, and not its size. The other quantities are unchecked. No measured shift was compared for Sn.", "limits": "There is no silicon channel, gate metal or fixed charge, and the layer was put at the interface by hand. The potentials have no explicit long-range electrostatics. PET-MAD's energies favour large dipoles more than r²SCAN's do, so it probably exaggerates differences between layers. The slab's free faces can set its gap. The melt's height is fixed by an assumed volume for each oxide, which the added thickness mostly repeats.", "note": "This is one small glass. Its step scatters from glass to glass by 0.6 to 1.2 V, depending on the layer, so only the mean of many is a prediction. A state's shares are as the DFT code divides it among the atoms, and another division would give other shares.", "zero_of_the_shifts": "The blank only adds HfO₂ to HfO₂, which should shift nothing, yet its vacuum step lies 0.26 ± 0.05 V from that of the stack with no layer, for an unknown cause. So the zero of these shifts is unsure by about that much, and those from the blank were mostly more negative than the measured ones. This layer's mean shift is negative from the blank and positive from the stack with no layer, so the calculation doesn't show which way it moves a threshold.", "threshold_shift_of_all_cells_V": {"mean": -0.218, "standard_error": 0.074, "cells": 124, "mean_from_the_stack_with_no_layer": 0.048}, "r2SCAN": {"vacuum_step_hafnia_less_silica_eV": -0.611, "slab_gap_eV": 2.5, "highest_filled_state_shares": {"O": 0.95, "Si": 0.0, "Hf": 0.04, "Sn": 0.01, "La": 0.0}, "lowest_empty_state_shares": {"O": 0.59, "Si": 0.03, "Hf": 0.02, "Sn": 0.34, "La": 0.02}, "threshold_shift_V": -1.015, "largest_force_left_eV_per_angstrom": 0.381, "dopants": {"La": {"effective_coordination_number": 5.03, "oxygen_bond_angstrom": 2.397, "share_of_its_oxygens_on_Si": 0.36, "share_of_its_oxygens_on_Hf": 0.55}, "Sn": {"effective_coordination_number": 4.74, "oxygen_bond_angstrom": 2.004, "share_of_its_oxygens_on_Si": 0.46, "share_of_its_oxygens_on_Hf": 0.38}}, "Si_O_Si_bridges": 42, "oxygens_on_one_Si": 12, "O_O_bonds": 0}, "structure_from_the_learned_potentials": {"cell_angstrom": [10.5, 10.5, 30.0], "elements": "O Si O O O O O O O O O O O Si Si Si O O Si Si O O O O Si Si O Si Si O Si O Si O O O O Si O Si Si O O O Si O O O O O Si O O O O O O O Si O Si O Si O O Si Si Si Si O O O O Hf O O O Hf O O O Hf O O Hf O O Hf Hf O O Hf O O O O Hf O O O O Hf Hf O Hf O Hf Hf O Hf O O O Hf O O Hf O O Hf O O O Hf Hf O Hf O O O O Hf Hf O O Hf O O O O O Hf O O O Sn O O Sn O O O O O O Sn Sn Sn Sn O La O O O O La O", "tags": "10011000111011110011001000001110011011000111110101101001111000011100110012112122211122112221111112212122222121121222112122112111221221122111222111111111111111111111111", "positions_angstrom": [[5.973, 7.631, 12.713], [8.002, 7.991, 6.372], [7.133, 3.147, 7.743], [8.138, 6.303, 9.602], [1.408, 6.654, 11.088], [8.863, 3.274, 5.835], [6.727, 7.056, 5.985], [1.797, 2.548, 8.822], [10.04, 9.796, 14.891], [4.516, 5.934, 15.776], [5.359, 3.26, 11.482], [3.029, 1.208, 6.908], [1.43, 0.882, 13.24], [6.504, 1.607, 14.435], [9.65, 4.015, 11.821], [0.434, 8.381, 14.849], [7.755, 9.486, 5.71], [6.931, 1.698, 5.486], [4.935, 4.815, 11.664], [2.54, 9.637, 16.576], [6.109, 5.636, 8.118], [7.339, 0.576, 7.846], [1.837, 5.797, 13.655], [2.779, 5.827, 8.723], [5.842, 5.8, 6.531], [6.678, 1.872, 8.613], [9.803, 2.257, 8.291], [6.895, 0.259, 6.288], [4.718, 8.874, 9.741], [0.365, 7.851, 13.298], [0.811, 6.44, 12.595], [10.271, 7.116, 8.503], [10.006, 3.238, 6.972], [10.324, 3.813, 10.345], [6.684, 1.503, 12.81], [5.298, 10.439, 6.29], [6.054, 5.567, 10.804], [6.824, 2.591, 11.592], [10.113, 4.796, 7.418], [2.876, 5.554, 7.124], [8.895, 7.682, 9.161], [7.144, 1.904, 10.157], [8.064, 3.633, 11.866], [5.486, 9.846, 10.803], [8.864, 10.354, 13.931], [10.421, 2.912, 12.76], [8.03, 8.326, 7.956], [3.503, 5.216, 11.05], [1.516, 6.285, 6.539], [5.621, 0.43, 15.114], [0.244, 1.38, 12.274], [4.183, 9.732, 8.455], [8.141, 1.075, 14.869], [0.881, 2.665, 6.323], [4.234, 6.1, 6.4], [8.709, 8.644, 10.486], [1.944, 8.778, 15.321], [3.508, 7.893, 10.231], [2.785, 6.429, 10.238], [3.01, 3.944, 6.93], [10.464, 6.344, 7.079], [6.355, 4.455, 5.716], [4.367, 0.51, 7.493], [9.983, 5.481, 12.42], [0.463, 1.317, 10.671], [6.538, 6.293, 9.49], [2.219, 2.569, 7.242], [7.271, 3.165, 6.13], [0.341, 2.485, 9.542], [5.956, 7.813, 9.487], [9.401, 7.14, 6.073], [5.075, 1.674, 8.396], [4.393, 3.543, 17.028], [9.23, 10.065, 24.086], [5.706, 9.667, 19.041], [0.554, 9.917, 20.48], [5.73, 8.601, 22.693], [9.27, 5.875, 20.431], [2.23, 0.824, 22.506], [2.23, 3.349, 22.695], [7.48, 0.858, 24.462], [7.454, 8.564, 19.043], [9.452, 4.502, 18.858], [5.68, 7.236, 18.883], [7.479, 7.483, 22.983], [3.978, 6.109, 24.454], [4.432, 1.062, 18.376], [3.807, 3.048, 18.805], [2.23, 10.066, 24.088], [3.981, 8.917, 24.514], [9.228, 0.818, 22.503], [5.663, 0.841, 20.291], [7.649, 1.934, 20.785], [4.921, 5.158, 13.223], [0.423, 1.952, 20.914], [7.541, 7.232, 20.749], [7.61, 3.301, 19.123], [3.98, 0.859, 24.458], [2.23, 8.599, 22.695], [5.751, 2.743, 19.505], [5.73, 6.075, 22.501], [2.318, 5.79, 20.34], [3.98, 2.234, 22.987], [9.23, 3.344, 22.698], [5.73, 4.818, 24.083], [7.477, 3.668, 24.513], [3.978, 7.485, 22.984], [0.541, 3.284, 19.378], [7.479, 8.917, 24.509], [4.015, 8.341, 19.154], [2.012, 1.916, 18.883], [0.481, 3.666, 24.513], [7.573, 4.672, 20.661], [5.731, 10.067, 24.086], [9.231, 8.596, 22.695], [0.477, 6.107, 24.463], [9.198, 0.519, 20.363], [4.009, 7.139, 20.847], [9.233, 6.068, 22.502], [2.212, 0.645, 20.432], [2.224, 6.073, 22.504], [3.98, 3.668, 24.512], [0.549, 4.718, 20.805], [0.386, 8.452, 19.095], [0.479, 7.479, 22.988], [2.222, 7.277, 18.941], [5.834, 5.785, 20.278], [3.659, 9.802, 20.443], [0.48, 8.915, 24.514], [7.479, 6.11, 24.454], [6.544, 4.935, 18.383], [2.229, 4.817, 24.086], [7.479, 2.231, 22.988], [0.395, 7.257, 20.8], [2.062, 4.44, 18.752], [0.48, 2.231, 22.987], [5.73, 3.351, 22.692], [6.935, 8.92, 16.918], [4.098, 4.706, 20.17], [9.227, 9.653, 18.748], [5.732, 0.825, 22.506], [9.23, 4.816, 24.086], [0.478, 0.856, 24.458], [7.485, 9.968, 20.567], [7.204, 1.145, 17.751], [8.85, 1.688, 16.782], [10.344, 7.356, 15.902], [2.737, 0.65, 16.067], [5.619, 0.022, 17.119], [4.038, 9.046, 16.962], [9.422, 0.494, 12.571], [9.24, 7.121, 18.72], [7.228, 5.929, 15.714], [9.447, 1.938, 18.764], [6.245, 3.092, 14.902], [6.015, 4.478, 16.421], [7.025, 8.804, 11.618], [1.649, 1.8, 14.974], [3.419, 4.999, 14.466], [1.653, 9.57, 17.923], [9.202, 5.657, 16.76], [0.089, 2.326, 16.069], [8.0, 3.493, 16.928], [7.755, 9.292, 13.502], [2.853, 3.172, 14.432], [6.01, 7.772, 14.971], [3.866, 1.898, 20.882]]}, "structure_after_r2SCAN": {"cell_angstrom": [10.5, 10.5, 30.0], "elements": "O Si O O O O O O O O O O O Si Si Si O O Si Si O O O O Si Si O Si Si O Si O Si O O O O Si O Si Si O O O Si O O O O O Si O O O O O O O Si O Si O Si O O Si Si Si Si O O O O Hf O O O Hf O O O Hf O O Hf O O Hf Hf O O Hf O O O O Hf O O O O Hf Hf O Hf O Hf Hf O Hf O O O Hf O O Hf O O Hf O O O Hf Hf O Hf O O O O Hf Hf O O Hf O O O O O Hf O O O Sn O O Sn O O O O O O Sn Sn Sn Sn O La O O O O La O", "tags": "10011000111011110011001000001110011011000111110101101001111000011100110012112122211122112221111112212122222121121222112122112111221221122111222111111111111111111111111", "positions_angstrom": [[5.961, 7.569, 12.421], [8.002, 7.991, 6.372], [7.133, 3.147, 7.743], [8.153, 6.314, 9.616], [1.55, 6.437, 11.278], [8.863, 3.274, 5.835], [6.727, 7.056, 5.985], [1.797, 2.548, 8.822], [10.195, 9.488, 14.911], [4.898, 5.651, 15.79], [5.466, 3.132, 11.634], [3.029, 1.208, 6.908], [1.766, 0.563, 12.882], [6.819, 1.257, 14.124], [9.794, 3.697, 11.947], [0.717, 8.162, 14.939], [7.755, 9.486, 5.71], [6.931, 1.698, 5.486], [5.059, 4.711, 11.697], [3.03, 9.411, 16.255], [6.109, 5.636, 8.118], [7.339, 0.576, 7.846], [2.137, 5.653, 13.911], [2.779, 5.827, 8.723], [5.842, 5.8, 6.531], [6.678, 1.872, 8.613], [9.803, 2.257, 8.291], [6.895, 0.259, 6.288], [4.694, 8.836, 9.728], [0.393, 7.43, 13.519], [1.054, 6.105, 12.8], [10.271, 7.116, 8.503], [10.006, 3.238, 6.972], [10.404, 3.65, 10.442], [6.948, 1.132, 12.498], [5.298, 10.439, 6.29], [6.196, 5.353, 10.769], [6.945, 2.493, 11.576], [10.113, 4.796, 7.418], [2.876, 5.554, 7.124], [8.895, 7.682, 9.161], [7.243, 1.958, 10.091], [8.182, 3.491, 11.978], [5.486, 9.857, 10.724], [9.119, 9.913, 13.766], [10.462, 2.42, 12.717], [8.03, 8.326, 7.956], [3.672, 5.13, 10.995], [1.516, 6.285, 6.539], [5.92, 0.099, 14.755], [0.434, 0.984, 12.087], [4.183, 9.732, 8.455], [8.435, 0.751, 14.525], [0.881, 2.665, 6.323], [4.234, 6.1, 6.4], [8.725, 8.692, 10.427], [2.227, 8.704, 15.018], [3.48, 7.856, 10.23], [2.858, 6.339, 10.278], [3.01, 3.944, 6.93], [10.464, 6.344, 7.079], [6.355, 4.455, 5.716], [4.367, 0.51, 7.493], [10.296, 5.039, 12.707], [0.479, 1.087, 10.479], [6.555, 6.237, 9.512], [2.219, 2.569, 7.242], [7.271, 3.165, 6.13], [0.355, 2.387, 9.521], [5.922, 7.742, 9.513], [9.401, 7.14, 6.073], [5.075, 1.674, 8.396], [4.654, 3.172, 16.415], [9.632, 9.532, 23.558], [6.124, 9.198, 18.568], [0.946, 9.374, 19.936], [6.131, 8.068, 22.164], [9.652, 5.362, 19.923], [2.631, 0.291, 21.978], [2.632, 2.816, 22.166], [7.882, 0.325, 23.933], [7.87, 8.063, 18.58], [9.862, 4.028, 18.319], [6.089, 6.774, 18.412], [7.88, 6.95, 22.454], [4.38, 5.576, 23.925], [4.831, 0.602, 17.875], [4.188, 2.582, 18.279], [2.632, 9.533, 23.559], [4.383, 8.384, 23.985], [9.63, 0.286, 21.975], [6.044, 0.365, 19.805], [8.022, 1.402, 20.267], [5.037, 5.122, 13.245], [0.845, 1.418, 20.386], [7.921, 6.704, 20.267], [8.002, 2.788, 18.666], [4.382, 0.326, 23.929], [2.632, 8.066, 22.167], [6.13, 2.281, 18.973], [6.132, 5.542, 21.972], [2.692, 5.321, 19.792], [4.381, 1.701, 22.458], [9.631, 2.811, 22.169], [6.132, 4.285, 23.554], [7.878, 3.136, 23.984], [4.38, 6.952, 22.456], [0.949, 2.796, 18.88], [7.88, 8.384, 23.981], [4.421, 7.877, 18.678], [2.437, 1.476, 18.391], [0.883, 3.133, 23.984], [7.974, 4.15, 20.181], [6.132, 9.534, 23.558], [9.633, 8.063, 22.166], [0.879, 5.574, 23.934], [9.632, -0.023, 19.862], [4.393, 6.631, 20.324], [9.635, 5.535, 21.973], [2.604, 0.092, 19.87], [2.626, 5.54, 21.975], [4.382, 3.135, 23.984], [0.954, 4.195, 20.298], [0.779, 7.918, 18.466], [0.881, 6.946, 22.459], [2.653, 6.809, 18.388], [6.223, 5.3, 19.793], [4.129, 9.323, 19.995], [0.882, 8.382, 23.986], [7.881, 5.577, 23.925], [6.937, 4.456, 17.941], [2.631, 4.284, 23.557], [7.88, 1.698, 22.459], [0.801, 6.725, 20.192], [2.429, 3.997, 18.18], [0.882, 1.698, 22.458], [6.131, 2.818, 22.164], [7.35, 8.484, 16.432], [4.473, 4.222, 19.619], [9.639, 9.168, 18.198], [6.134, 0.292, 21.977], [9.632, 4.283, 23.558], [0.879, 0.323, 23.93], [7.938, 9.418, 20.09], [7.633, 0.698, 17.344], [9.282, 1.226, 16.382], [10.935, 7.294, 16.243], [3.239, 0.424, 15.744], [6.081, -0.43, 16.693], [4.475, 8.65, 16.445], [9.793, -0.096, 12.41], [9.514, 6.602, 18.247], [7.662, 5.496, 15.292], [9.863, 1.459, 18.315], [6.562, 2.772, 14.473], [6.433, 4.077, 16.04], [7.046, 8.849, 11.511], [2.058, 1.433, 14.62], [3.696, 4.632, 14.647], [2.274, 9.271, 17.683], [9.639, 5.212, 16.292], [0.508, 1.916, 15.73], [8.392, 3.031, 16.457], [7.972, 8.902, 13.353], [2.906, 3.01, 13.967], [6.232, 7.315, 14.651], [4.256, 1.409, 20.345]]}, "run_times": ["melt and quench of 2 cells with the learned potential PET-MAD, 64 runs (167 atoms): 2,199 to 6,487 s each on 4 vCPUs (AMD EPYC, Intel Xeon).", "r²SCAN relaxation, 127 runs (167 atoms): 126 to 1,233 s each on 16 vCPUs (AMD EPYC, Intel Xeon).", "HSE06 single point, 4 runs (167 atoms): 661 to 1,401 s each on 16 vCPUs (AMD EPYC, Intel Xeon)."]}